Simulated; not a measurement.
{"formula": "Ba(O2)5", "space_group": "P4/mmm", "property": "orbital make-up of the electronic states", "method": {"name": "r²SCAN+rVV10, with Löwdin's projections of the states", "program": "our DFT code", "known_error": "In our tests on 61 crystals, our DFT code and VASP agreed within 0.05 eV on a centre and 1 point on a share nine times in ten, but another choice of orbitals often changes a share by 10 to 60% of itself, and typically moves a centre by 0.1 eV, or by 0.3 for an early metal's d and 0.7 for a metal's p."}, "notes": ["Our DFT code projects the states on free atoms' orbitals, made orthogonal by Löwdin's method, and our own script averages over energy, so counts and shares are approximate.", "A shell's centre is the mean energy of the middle 80% of its filled states, over all its element's atoms, and its marks are the means around their 10% and 90% points. Its count includes its share of the bonds, so a formally empty shell has one too.", "What a shell has below the lowest energy that is counted, as in the 2s bands of N, O and F, is left out, so its count can be short.", "Energies are from the valence-band top, and states are counted down to −12 eV, or −17 for Ba 5p. A shell may have gaps between its marks, so its centre is a mean and needn't be a level. Weight in a distant band can pull a mark far out, and the centre too.", "The shares of the highest filled and the lowest empty state are means over any states that are degenerate with them. Those within 0.3 eV can differ, since a flatter band nearby can outweigh that state.", "The rest of the states lies in shells that aren't named, such as most elements' outer s, or in no orbital, as between the atoms. Most metals' empty p shells aren't projected on, so their neighbours' counts and shares take in part of that weight.", "The empty d shell of Ba is projected on for the shares, and not for the counts.", "The d shell of Ba is wide enough to take in part of the neighbours' states, so its weight in the filled states can be too high.", "These states are calculated without spin–orbit coupling, which would split Ba 5p.", "The remaining notes are on the crystal's structure and ground state.", "A real form can lie above another if it is made at high pressure or temperature. DFT can also misrank two forms, as r²SCAN puts rutile above anatase, and hcp Co above bcc.", "Where the moments lie on non-metals, the gap in r²SCAN+rVV10 can be far narrower than a hybrid functional's.", "r²SCAN+rVV10 can choose the wrong magnetic order, or give one to a crystal that really has none."], "caution": "The crystal's structure or ground state is in some doubt; see the notes after the results.", "structure": {"cell": {"a": 6.147, "c": 5.133}, "sites": [["Ba", "1a", 0, 0, 0], ["O", "2h", 0.5, 0.5, 0.1176], ["O", "8s", 0.3989, 0, 0.2035]], "relaxed_in": "r²SCAN+rVV10", "starting_structure": "a calculated one from the Alexandria database"}, "values": {"filled_shells": {"Ba 5p": {"electrons_per_atom": 5.9, "centre_eV": -12.84, "lower_mark_eV": -13.9, "upper_mark_eV": -10.6}, "O 2p": {"electrons_per_atom": 3.9, "centre_eV": -5.86, "lower_mark_eV": -8.9, "upper_mark_eV": -1.3}}, "shares_within_0.3_eV_of_the_valence_band_top_percent": {"O 2p": 98, "the rest": 1}, "shares_within_0.3_eV_of_the_conduction_band_bottom_percent": {"O 2p": 97, "Ba 5d": 2, "the rest": 2}, "shares_of_the_highest_filled_state_percent": {"O 2p": 99, "the rest": 1}, "shares_of_the_lowest_empty_state_percent": {"O 2p": 98, "the rest": 2}}, "ground_state": {"method": "r²SCAN+rVV10", "program": "our DFT code", "energy_above_hull_meV_per_atom": 189, "magnetic_order": "antiferromagnetic", "kind_of_order_is_decided_in_this_method": false}, "notes_on_the_results": {"notes": ["The highest energy at which Ba 5p holds most of the states is −12.04 eV, and the next band begins 2.45 eV above that.", "The remaining notes are on the crystal's structure and ground state.", "Another structure of this formula, one from the Materials Project in space group P4/mcc, lies 22 meV per atom below the crystal.", "The magnetic order is undecided, since the lowest states are too close to rank with confidence."]}, "run_times": {"this_property": ["Our DFT code, r²SCAN+rVV10 single point with density of states, 2 runs (22 atoms, 75 k-points, 486-point k-mesh for the density of states, spin-polarised): 35 to 46 s each on 16 vCPUs (AMD EPYC).", "Of these, the runs added for the analysis of the shells (methods run: r²SCAN+rVV10) used 9.3 vCPU-minutes.", "Of these, the runs added for the analysis of the band edges (methods run: r²SCAN+rVV10) used 12 vCPU-minutes.", "A calculation may also rest on runs that weren't added for it."]}}